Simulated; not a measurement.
{"formula": "Na2W4O13", "space_group": "C2/m", "property": "Seebeck coefficient against doping and temperature", "of": {"carriers": "holes"}, "method": {"name": "Boltzmann equation at a constant relaxation time, on r²SCAN's bands with spin–orbit coupling", "program": "The DFT code and BoltzTraP2 26.3.1", "known_error": "In our only tests with gaps over 1 eV in r²SCAN, on three oxides and TiCoSb, whose gaps reach 2.2 eV, it fell short of all 14 measured coefficients, typically by a third. Our checks add no k-points between the lines that a note describes, so a value can occasionally be off by several times what they show, above all where many bands cross near an edge, as in a supercell."}, "notes": ["Each mass is that of one parabolic band with as many holes and the same conductivity or Seebeck coefficient.", "While one sign of carrier conducts, the coefficient depends on how the relaxation time changes with energy, and not on its length. The second set of values has scattering in proportion to the density of states, which in doped crystals missed measurements by more, nearly always falling short, and sometimes had the wrong sign.", "Doping only moves the Fermi level in the static crystal's bands, which is crude at 10²¹ per cm³. Phonon drag and polarons are left out, and whether the crystal can be so doped or so heated isn't calculated.", "The remaining notes are on the crystal's structure and ground state.", "The gap in r²SCAN is typically 20 to 30% too narrow, by our tests."], "caution": "Some of these results are doubtful; see the notes after them.", "values": {"net_doping_per_cm3": [1e+18, 1e+19, 1e+20, 1e+21], "seebeck_coefficient_microvolt_per_K": {"300 K": [703, 504, 305, 103], "600 K": [757, 559, 360, 163], "900 K": [789, 592, 394, 196]}, "seebeck_coefficient_with_scattering_by_density_of_states_microvolt_per_K": {"300 K": [723, 525, 324, 94], "600 K": [756, 557, 358, 156], "900 K": [782, 590, 391, 193]}, "seebeck_coefficient_by_axis_microvolt_per_K": {"best conducting": {"300 K": [704, 505, 306, 102], "600 K": [757, 559, 360, 163], "900 K": [790, 592, 394, 196]}, "second": {"300 K": [648, 450, 254, 145], "600 K": [750, 551, 355, 166], "900 K": [766, 583, 385, 185]}, "third": {"300 K": [681, 482, 284, 110], "600 K": [764, 565, 368, 179], "900 K": [836, 638, 441, 255]}}, "conductivity_over_relaxation_time_1e18_per_ohm_m_s": {"300 K": [0.0078, 0.078, 0.78, 7.8], "600 K": [0.0077, 0.077, 0.77, 7.6], "900 K": [0.0076, 0.076, 0.76, 7.5]}, "conductivity_over_relaxation_time_by_axis_1e18_per_ohm_m_s": {"best conducting": {"300 K": [0.023, 0.23, 2.3, 23], "600 K": [0.023, 0.23, 2.3, 23], "900 K": [0.022, 0.22, 2.2, 22]}, "second": {"300 K": [0.00032, 0.0032, 0.03, 0.2], "600 K": [0.00026, 0.0026, 0.026, 0.26], "900 K": [0.00025, 0.0025, 0.025, 0.24]}, "third": {"300 K": [7.8e-06, 7.8e-05, 0.00076, 0.0064], "600 K": [7.3e-06, 7.3e-05, 0.00073, 0.0073], "900 K": [7.8e-06, 7.8e-05, 0.00078, 0.0081]}}, "undoped_seebeck_coefficient_microvolt_per_K": {"900 K": -599}, "undoped_seebeck_coefficient_with_scattering_by_density_of_states_microvolt_per_K": {"900 K": -900}, "undoped_seebeck_coefficient_by_axis_microvolt_per_K": {"best conducting": {"900 K": -568}, "second": {"900 K": -923}, "third": {"900 K": -238}}, "undoped_conductivity_over_relaxation_time_1e18_per_ohm_m_s": {"900 K": 0.00051}, "undoped_conductivity_over_relaxation_time_by_axis_1e18_per_ohm_m_s": {"best conducting": {"900 K": 0.0014}, "second": {"900 K": 0.00014}, "third": {"900 K": 3e-07}}, "undoped_carriers_of_each_sign_per_cm3": {"900 K": 1.3e+16}, "fermi_level_below_the_valence_band_top_eV": {"300 K": [-0.16, -0.1, -0.04, 0.05], "600 K": [-0.36, -0.24, -0.12, 0.03], "900 K": [-0.57, -0.39, -0.21, 0.0]}, "conductivity_mass_in_electron_masses": {"300 K": [3.6, 3.6, 3.6, 3.6], "600 K": [3.7, 3.7, 3.7, 3.7], "900 K": [3.7, 3.7, 3.7, 3.8]}, "seebeck_mass_in_electron_masses": {"300 K": [5.1, 5.1, 4.9, 3.7], "600 K": [3.9, 3.9, 3.8, 3.5], "900 K": [3.3, 3.3, 3.3, 3.1]}, "highest_power_factor_over_relaxation_time_1e10_W_per_m_K2_s": {"300 K": 10, "600 K": 20, "900 K": 29}, "doping_at_that_power_factor_per_cm3": {"300 K": 4e+20, "600 K": 1e+21, "900 K": 1e+21}, "seebeck_coefficient_at_that_power_factor_microvolt_per_K": {"300 K": 180, "600 K": 166, "900 K": 196}, "gap_of_these_bands_eV": 1.68}, "structure": {"cell": {"a": 16.527, "b": 3.776, "c": 8.414, "beta": 96.15}, "sites": [["Na", "4i", 0.2877, 0, 0.8072], ["W", "4i", 0.0877, 0, 0.8704], ["W", "4i", 0.0984, 0, 0.4759], ["O", "2a", 0, 0, 0], ["O", "4i", -0.0011, 0, 0.6551], ["O", "4i", 0.1526, 0, 0.6937], ["O", "4i", 0.1722, 0, 0.0132], ["O", "4i", 0.1749, 0, 0.3499], ["O", "4i", 0.4057, 0, 0.5028], ["O", "4i", 0.4234, 0, 0.1442]], "relaxed_in": "r²SCAN", "starting_structure": "a calculated one from the Materials Project"}, "ground_state": {"method": "r²SCAN", "program": "dft", "energy_above_hull_meV_per_atom": 6, "magnetic_order": "none"}, "notes_on_the_results": {"notes": ["The bands have a gap of 1.68 eV, against a gap of 1.69 eV without spin–orbit coupling.", "Within 0.3 eV of their top, the valence bands have maxima at the zone-boundary point k = (0.5, 0.5, −0.5) (one valley) and at the zone-boundary point k = (0.5, 0.5, −0.5) (one valley, 0.10 eV lower). Here k is in the reciprocal axes of the conventional cell. Valleys with a barrier of under 15 meV between them count as one. Where two bands cross, the interpolation can make the crossing look like a valley.", "The sums count the calculated bands' states within 1.2 eV of the band edges, with BoltzTraP2's limit on the Fermi function's argument (fd._FD_XMAX) set to 60. For the second set, our script finds the mean squared velocity at each energy in bins of 0.005 meV, on up to eight randomly shifted k-meshes.", "BoltzTraP2 interpolated the bands from 851 k-points that symmetry leaves distinct, and misses further points near the edges by about 1 meV. The crystal's lattice planes lie up to 8.4 Å apart, so each k-point near a band edge was put on a line of 16 across the zone, at right angles to those planes. As a check, the sums were repeated with lines of half as many, and with a Fourier series that is smoother from one line to the next, each time with other random shifts. That changes the given tables of Seebeck coefficients and conductivities by 1% or less, with a coefficient's size taken as at least 86 μV/K and at most 500.", "The undoped values hang on the gap, and the coefficient above all on the assumption that electrons and holes have the same relaxation time. At 900 K they hold only for a perfect crystal, since a real one's defects can outnumber so few carriers. At 300 and 600 K so few carriers cross the gap that they aren't given.", "The values without an axis are for grains of all orientations side by side. In so low a symmetry the axes are the conductivity's principal ones, which are found anew at each doping and temperature. It can conduct under 5% as well along the second and along the third as it does at best, so the coefficient there is of little use.", "The highest power factor is sought among the dopings of 10¹⁷ to 10²¹ per cm³ that give the coefficient the carriers' own sign, and leave the Fermi level within 0.5 eV of the gap. At 900 K it is still rising at one of those limits.", "The remaining notes are on the crystal's structure and ground state.", "The crystal lies 6 meV per atom above another structure of this formula, one from the Materials Project in space group P-1."]}, "run_times": {"this_property": ["r²SCAN+SOC single point with band energies, 3 runs (19 atoms, 36 k-points): from 26 s (bands at 50 k-points) to 79 s (bands at 231 k-points) on 16 vCPUs (AMD EPYC), summing to 2.4 min.", "r²SCAN+SOC single point with band energies, 2 runs (19 atoms, 36 k-points): 2.0 min (bands at 248 k-points) and 2.2 min (bands at 249 k-points) on 16 vCPUs (Intel Xeon).", "BoltzTraP2, band interpolation and Boltzmann transport, 3 runs (19 atoms, 11 bands): from 29 s (627 irreducible k-points) to 35 s (851 irreducible k-points) on 4 vCPUs (AMD EPYC), summing to 94 s.", "BoltzTraP2, band interpolation and search for valleys (19 atoms, 11 bands, 360 irreducible k-points): 3 s on 4 vCPUs (Intel Xeon).", "Together these used 1.9 vCPU-hours."]}}